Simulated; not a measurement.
{"formula": "Sr2InBi5", "space_group": "I4/mmm", "property": "electric field gradients and quadrupole couplings", "method": {"name": "r²SCAN+rVV10", "program": "dft", "known_error": "In our tests on 74 crystals, 83 quadrupole couplings of various elements lay typically 10% from the measured ones, and within 25% four times in five, though small ones can be far off."}, "notes": ["The gradients are for atoms at rest. Vzz is the tensor's principal value of largest size. A coupling is the size of eQVzz/h, for the isotope's tabulated quadrupole moment Q (Stone, IAEA, INDC(NDS)-0833, 2021, and for Bi arXiv:2503.19488). A site's number counts its element's sites in the structure's order. The gradients are calculated with harder PAW data than usual, which can change the gradients at elements other than Bi by about a tenth.", "Spin–orbit coupling is left out, which can move the gradients at and beside In and Bi. In our tests it moved some heavy elements' by next to nothing, and Bi's in Bi₂Se₃ by over half."], "caution": "Some of these results are doubtful; see the notes after them.", "structure": {"cell": {"a": 7.166, "c": 9.699}, "sites": [["Sr", "4c", 0, 0.5, 0], ["In", "2a", 0, 0, 0], ["Bi", "2b", 0, 0, 0.5], ["Bi", "8f", 0.25, 0.25, 0.25]], "relaxed_in": "r²SCAN+rVV10", "starting_structure": "a calculated one from the Alexandria database"}, "values": {"sites": {"Sr": {"Vzz_1e21_V_per_m2": -1.11, "asymmetry": 0.96, "isotope": "87Sr", "quadrupole_coupling_size_MHz": 8.2, "highest_NQR_line_MHz": 1.26}, "In": {"Vzz_1e21_V_per_m2": 4.34, "asymmetry": 0.0, "isotope": "115In", "quadrupole_coupling_size_MHz": 81.0, "highest_NQR_line_MHz": 13.5}, "Bi1": {"Vzz_1e21_V_per_m2": 41.6, "asymmetry": 0.0, "Vzz_axis": "along c", "isotope": "209Bi", "quadrupole_coupling_size_MHz": 425, "highest_NQR_line_MHz": 70.8}, "Bi2": {"Vzz_1e21_V_per_m2": 62.8, "asymmetry": 0.29, "Vzz_axis": "at 37° to its shortest bond (to Bi)", "isotope": "209Bi", "quadrupole_coupling_size_MHz": 641, "highest_NQR_line_MHz": 106}}}, "ground_state": {"method": "r²SCAN+rVV10", "program": "dft", "energy_above_hull_meV_per_atom": 57, "magnetic_order": "none"}, "notes_on_the_results": {"notes": ["By Löwdin's projections, Bi1's p orbital along the axis of Vzz holds 0.94 electrons, and the two across it 1.11 each on average; Bi2's p orbital along the axis of Vzz holds 0.90 electrons, and the two across it 1.15 each on average. These counts move charge from anions to cations, so they compare only between sites with like neighbours, and to about 0.03 electron. In our tests such counts followed large changes of a gradient, but not always those of about 10%.", "At Sr and In, a coarser mesh of k-points may change the gradient by up to a quarter, or by 0.04 × 10²¹ V/m² where it is small.", "Where the asymmetry is near 1, Vzz's sign and axis say little.", "The remaining notes are on the crystal's structure and ground state.", "The crystal's relaxation began in space group Fmmm with 8 atoms in the primitive cell, and ended within 0.03 Å of the higher symmetry of space group I4/mmm."]}, "run_times": {"this_property": ["r²SCAN+rVV10 single point with electric field gradients, 2 runs (8 atoms, 800 eV cutoff): 34 s (9×9×9 k-mesh) and 61 s (12×12×12 k-mesh) on 16 vCPUs (AMD EPYC).", "r²SCAN+rVV10 single point (8 atoms, 7×7×7 k-mesh): 35 s on 4 vCPUs (AMD EPYC).", "Together these used 28 vCPU-minutes."]}}